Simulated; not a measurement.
{"material": "amorphous In₉₅Sn₅ oxide", "nominal_atomic_percent": {"In": 37.62, "O": 60.4, "Sn": 1.98}, "how_its_cells_were_made": "The learned potential PET-MAD-S 1.6 cooled 6 melts of about 101 atoms (starting temperature 3200 to 3600 K) at 73 to 210 K/ps, with its pressure corrected to DFT's, to 45% of their starting temperature, and then to 300 K in a few ps. VASP, in r²SCAN+rVV10 without spin, then relaxed each glass's atoms and volume at 0 K. Springs kept the hot anions from pairing. So fast a quench leaves more disorder than a real glass has, and the composition may really crystallise or unmix.", "cell": "Number 1 of 6. One cell's values scatter about the glass's.", "atoms_in_the_cell": {"In": 38, "O": 61, "Sn": 2}, "structure": {"method": "A learned potential's quench, last relaxed in r²SCAN+rVV10 by our DFT code.", "cubic_cell_side_angstrom": 11.005, "positions_angstrom": {"In": [[1.61, 6.75, 7.15], [6.55, 4.64, 0.21], [1.81, 7.5, 10.53], [10.89, 1.12, 9.08], [0.13, 2.42, 1.31], [2.17, 4.27, 4.99], [2.42, 9.77, 8.27], [7.12, 5.55, 5.0], [3.35, 2.66, 1.3], [9.75, 2.87, 4.17], [8.61, 0.65, 6.88], [4.45, 5.06, 8.15], [4.41, 5.77, 2.82], [2.94, 0.43, 3.71], [8.38, 0.23, 3.15], [7.37, 8.92, 5.31], [10.14, 6.91, 4.76], [5.04, 1.7, 9.35], [1.28, 5.45, 1.86], [4.31, 8.39, 5.34], [7.37, 3.55, 7.96], [7.92, 9.18, 10.55], [10.24, 8.82, 1.74], [10.84, 10.11, 5.14], [5.42, 10.84, 1.75], [10.34, 4.16, 6.94], [8.1, 1.35, 10.9], [2.18, 8.34, 2.79], [2.52, 10.63, 0.43], [5.31, 1.25, 5.66], [7.23, 6.84, 7.98], [1.75, 1.68, 6.62], [9.84, 5.99, 9.68], [10.18, 8.93, 7.9], [9.11, 5.45, 1.82], [1.86, 4.2, 9.41], [4.95, 7.57, 10.77], [7.02, 7.91, 2.44]], "O": [[4.29, 10.48, 5.05], [3.07, 8.25, 7.0], [8.81, 4.22, 5.37], [9.41, 10.72, 8.77], [6.95, 1.26, 1.66], [8.64, 7.68, 1.04], [4.21, 0.99, 0.18], [6.83, 9.86, 3.44], [4.18, 0.01, 8.13], [9.17, 2.43, 7.71], [0.49, 5.55, 5.62], [8.95, 10.47, 0.8], [10.69, 4.2, 2.53], [7.63, 3.97, 2.1], [1.66, 3.7, 0.44], [0.23, 6.27, 0.2], [2.93, 5.05, 6.72], [9.57, 0.88, 5.0], [9.53, 9.37, 3.6], [6.95, 1.81, 4.41], [3.41, 8.92, 10.21], [0.54, 2.91, 5.39], [9.99, 2.15, 10.62], [3.57, 9.93, 2.18], [6.72, 10.87, 6.55], [0.87, 10.87, 7.0], [5.8, 5.89, 9.62], [3.25, 7.1, 4.09], [5.76, 2.36, 7.41], [1.48, 10.0, 3.94], [0.17, 8.16, 6.12], [2.87, 6.1, 9.28], [8.67, 5.16, 8.1], [8.27, 7.09, 6.04], [9.04, 9.68, 6.32], [9.66, 1.68, 2.5], [8.91, 7.8, 9.11], [0.92, 8.25, 8.77], [2.71, 4.37, 3.02], [4.54, 1.59, 2.89], [1.12, 9.07, 0.96], [6.01, 7.4, 4.27], [8.48, 6.47, 3.49], [6.13, 9.1, 0.84], [1.83, 1.26, 1.87], [1.61, 0.16, 9.68], [6.2, 5.23, 6.98], [5.91, 8.39, 6.81], [8.58, 5.03, 10.92], [3.8, 3.39, 9.28], [6.72, 0.12, 9.6], [0.37, 5.36, 8.39], [3.24, 2.07, 5.29], [5.56, 4.47, 4.08], [0.32, 7.17, 2.93], [6.37, 8.42, 9.3], [4.99, 3.86, 1.41], [0.95, 2.71, 8.2], [2.93, 6.78, 1.33], [5.83, 6.45, 1.39], [6.82, 2.88, 9.98]], "Sn": [[5.85, 9.96, 8.13], [6.18, 2.89, 2.9]]}}, "density": {"method": "The volume that VASP's r²SCAN+rVV10 gave after the learned potential's quench.", "known_error": "It was 4% from the measured density (root mean square) in 45 oxide glasses and dense films.", "g_per_cm3": 6.95}, "thermal_conductivity": {"method": "Calculated by the harmonic theory of Allen and Feldman, in r²SCAN+rVV10 without spin, by our plane-wave PAW DFT code. That relaxed the cell's atoms again at its volume, to 0.003 eV/Å, and found its force constants by perturbation theory, at 500 eV and Γ. They were interpolated to 4×4×4 wavevectors, with the long-ranged forces of the Born charges. A mode's diffusivity sums its couplings to the others by the heat flux, and we gave that sum's delta function a Gaussian's standard deviation of 0.99 meV, which is four spacings of the lower half of the modes. The modes have Bose–Einstein statistics, and the structure is frozen at every temperature. Anharmonicity, the long free paths of sound waves, any electrons' heat and a film's interfaces are left out.", "known_error": "It usually reads low, and it failed its check on films. For about 55 bulk oxide glasses at room temperature, it gave a median 0.8 of the measured value, and 0.65 to 1.1 for eight in ten. About a quarter of those were measured as diffusivities, which we multiplied by our own heat capacities. For 19 oxide and nitride films the median was 0.8 too, but that range was 0.5 to 1.6, and it predicted the changes between one laboratory's films no better than assuming none. In–Zn and In–Ga–Zn oxides read 0.45 to 0.75, and no oxide of Hf or Zr could be checked. Other temperatures are nearly unchecked, and the cold values can be much lower still, as Si₃N₄'s was at 100 K.", "cautions": ["Some of these results are doubtful; see the notes after them."], "at_300_k_w_per_m_k": 0.838, "along_x_y_and_z_at_300_k_w_per_m_k": [0.867, 0.837, 0.811], "by_temperature_w_per_m_k": {"100 K": 0.476, "150 K": 0.624, "200 K": 0.725, "250 K": 0.792, "300 K": 0.838, "400 K": 0.893, "500 K": 0.921, "600 K": 0.938}, "notes_on_the_results": {"cautions": ["In this cell, the Bragg reflections are near or over our limit for a glass, so there may be some crystalline order."]}}, "dielectric_response": {"method": "Perturbation theory in r²SCAN+rVV10 by our DFT code, on a shifted 2×2×2 mesh, with the ions' part from the harmonic modes at Γ. One soft mode can dominate that part in a cell.", "known_error": "These weren't themselves checked against measurements. In 356 oxide cells both constants were a median 2% above those of a method in VASP, whose static constant erred by about 25% against measured oxides. That one was 1.6 to 1.8 times too high for five of nine films with much La or Zr, and only 0.4 to 0.6 of the four highest measured constants, those of Nb₂O₅, SrTa₂O₆, LaLuO₃ and a bismuth borate.", "electronic_dielectric_constant": 4.53, "static_dielectric_constant": 19.3, "mean_born_charges_e": {"In": 3.29, "O": -2.18, "Sn": 3.89}}, "notes_on_the_results": {"remarks": ["1 of the 6 melts showed Bragg peaks at first, and ended amorphous only when cooled again, faster."]}, "run_times": ["r²SCAN+rVV10 relaxation, perturbation theory with a field and Allen–Feldman sums in our DFT code (101 atoms): 607 s on 16 vCPUs (AMD EPYC)."]}